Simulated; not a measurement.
{"material": "amorphous Ca₀.₈Si₀.₂O₁.₀₃N₀.₁₁ on 4H-SiC", "family": "amorphous insulators on GaN and silicon carbide", "design": {"channel": "4H-SiC", "host": "Ca", "guest": "Si", "share": 0.2, "nitrogen": 0.1}, "what": "one cell of amorphous Ca₀.₈Si₀.₂O₁.₀₃N₀.₁₁", "formula": "Ca43N6O56Si11", "method": "Quenched from the melt with the learned potential PET-MAD, which also gave the vibrations, and relaxed with its cell in r²SCAN (our DFT code). The gap with vibrations is from one snapshot, so its difference from the gap at rest is noisy. A gap is at Γ. It passes over one filled level for every 20 anions, and up to as many empty ones that are spread over fewer than ten atoms. The optical permittivity is from r²SCAN in VASP.", "check_against_measurements": {"summary": "Barriers for holes were compared with 18 photoemission values from three groups, mostly of simple oxides on GaN. A change of insulator within one group's values was 0.63 eV off, against 1.03 eV for predicting no change, but among the metal oxides alone it was hardly better than predicting no change. Barriers for electrons failed the same check (1.6 eV off, no better than no change), and oxynitrides, the interface's own dipole and the other properties are unchecked.", "properties": {"barrier for holes": {"bar": "missed, with an error in a change of 0.63 eV, where 0.5 was allowed and predicting no change gives 1.03", "least_change_taken_as_resolved": "0.65 eV"}}, "failed": {"barrier for electrons": "an error in a change of 1.63 eV, against a bar of 0.50 and 1.60 for predicting no change"}}, "caveats": ["By our own rule, a cell is partly crystallised if its cations' strongest Bragg peak is over half a perfect crystal's. Glassy ones have 0.15 to 0.4 of it, and some lie between.", "The hybrid's gaps of these glasses can miss those of real films by about 2 eV either way. Silica's is 9.9 eV against a measured 8.9 (Afanas'ev and Stesmans, 2000), and MgO's barriers on GaN are 2.3 eV for holes and 0.1 for electrons, against a measured 1.2 and 2.8 (Supardan and colleagues, 2019)."], "caution": "Some of these results are doubtful; see the notes after them.", "quench_ps": 14.1, "partly_crystallised": false, "gap_ev": {"r2scan": 2.528, "hse06": 3.339, "dielectric_dependent_pbe0": 4.72, "dielectric_dependent_pbe0_with_vibrations": 4.538}, "cations": {"Ca": {"anions_around": 5.279, "median_bond_angstrom": 2.366}, "Si": {"anions_around": 4.0, "median_bond_angstrom": 1.652}}, "largest_force_left_ev_angstrom": 0.066, "structure_from_learned_potential": {"lattice_angstrom": [[12.386, 0.0, 0.0], [0.0, 12.386, 0.0], [0.0, 0.0, 12.386]], "sites_fractional": [["O", 0.2019, 0.049, 0.7484], ["Ca", 0.5897, 0.1944, 0.3652], ["O", 0.8141, 0.1133, 0.6395], ["O", 0.788, 0.4311, 0.4861], ["Ca", 0.0094, 0.8001, 0.3177], ["O", 0.8363, 0.8108, 0.4182], ["Ca", 0.1263, 0.135, 0.2087], ["Ca", 0.8759, 0.5069, 0.9989], ["Ca", 0.4597, 0.5063, 0.028], ["Si", 0.3257, 0.3571, 0.8942], ["O", 0.4088, 0.3309, 0.9937], ["Ca", 0.8995, 0.6022, 0.7807], ["O", 0.4129, 0.8332, 0.3915], ["Ca", 0.3168, 0.2203, 0.3875], ["O", 0.5413, 0.6602, 0.105], ["Ca", 0.6307, 0.1026, 0.5926], ["Ca", 0.5717, 0.8969, 0.449], ["Ca", 0.691, 0.999, 0.2469], ["N", 0.3925, 0.4174, 0.4961], ["Ca", 0.3319, 0.0575, 0.5929], ["O", 0.2284, 0.4585, 0.6399], ["O", 0.4089, 0.3425, 0.7886], ["Si", 0.7672, 0.7622, 0.3162], ["Si", 0.4548, 0.429, 0.3757], ["O", 0.8403, 0.7898, 0.2081], ["Ca", 0.2849, 0.784, 0.4947], ["O", 0.5279, 0.1211, 0.9518], ["O", 0.5719, 0.403, 0.1307], ["Ca", 0.3802, 0.5242, 0.7374], ["O", 0.1999, 0.0744, 0.4212], ["Si", 0.0967, 0.9915, 0.4237], ["Ca", 0.885, 0.2103, 0.1334], ["O", 0.2313, 0.2683, 0.8898], ["O", 0.6295, 0.5085, 0.6029], ["O", 0.3884, 0.6659, 0.6025], ["O", 0.6918, 0.0434, 0.4214], ["O", 0.3636, 0.8773, 0.1559], ["Ca", 0.5131, 0.6065, 0.4951], ["Ca", 0.5461, 0.9725, 0.8032], ["N", 0.54, 0.7761, 0.7368], ["Si", 0.2668, 0.3789, 0.5427], ["Ca", 0.9428, 0.9505, 0.1317], ["Ca", 0.3448, 0.1209, 0.8497], ["O", 0.9171, 0.3103, 0.9745], ["Ca", 0.7955, 0.6286, 0.5257], ["Ca", 0.4877, 0.7422, 0.9222], ["Ca", 0.0558, 0.4589, 0.5811], ["O", 0.0184, 0.5866, 0.9164], ["O", 0.2908, 0.4841, 0.9029], ["Si", 0.8061, 0.319, 0.8997], ["O", 0.1291, 0.8662, 0.4495], ["Ca", 0.6201, 0.5508, 0.2368], ["O", 0.7206, 0.2739, 0.2281], ["O", 0.954, 0.1049, 0.8011], ["Ca", 0.1833, 0.632, 0.8824], ["Ca", 0.2018, 0.8931, 0.0787], ["O", 0.6272, 0.7364, 0.5294], ["O", 0.3529, 0.8685, 0.6438], ["O", 0.7763, 0.4583, 0.153], ["O", 0.6612, 0.9179, 0.6218], ["Ca", 0.5633, 0.2772, 0.8829], ["Ca", 0.4597, 0.2772, 0.6242], ["O", 0.7515, 0.7265, 0.7022], ["Ca", 0.0468, 0.2332, 0.4382], ["Ca", 0.6614, 0.5664, 0.7876], ["N", 0.0705, 0.0706, 0.0472], ["O", 0.7927, 0.6654, 0.9466], ["O", 0.7146, 0.3006, 0.0112], ["O", 0.5328, 0.0739, 0.2121], ["Si", 0.6924, 0.3574, 0.1303], ["O", 0.7539, 0.0027, 0.8136], ["Ca", 0.8424, 0.388, 0.3174], ["O", 0.4503, 0.1018, 0.4552], ["Ca", 0.7061, 0.0718, 0.9783], ["Ca", 0.2533, 0.8848, 0.8023], ["N", 0.7618, 0.213, 0.828], ["Si", 0.6461, 0.7893, 0.6486], ["Si", 0.6596, 0.41, 0.5168], ["O", 0.337, 0.7145, 0.7967], ["O", 0.7526, 0.6327, 0.3348], ["Ca", 0.986, 0.7357, 0.0163], ["O", 0.4442, 0.5498, 0.3184], ["Ca", 0.066, 0.2122, 0.9279], ["Ca", 0.8347, 0.9766, 0.5136], ["O", 0.8014, 0.0582, 0.1262], ["Ca", 0.4437, 0.7447, 0.2383], ["N", 0.636, 0.2834, 0.5527], ["Ca", 0.702, 0.7527, 0.0802], ["O", 0.5913, 0.4448, 0.4022], ["O", 0.3876, 0.9405, 0.8997], ["O", 0.0754, 0.7988, 0.1582], ["O", 0.9009, 0.8813, 0.9675], ["Ca", 0.4446, 0.2281, 0.1416], ["O", 0.0129, 0.0452, 0.5113], ["O", 0.9758, 0.2685, 0.2786], ["Ca", 0.032, 0.9669, 0.8917], ["O", 0.447, 0.3209, 0.3039], ["O", 0.036, 0.9907, 0.3054], ["O", 0.9452, 0.5886, 0.6131], ["O", 0.4727, 0.1096, 0.706], ["Ca", 0.8177, 0.3088, 0.6469], ["O", 0.3007, 0.1497, 0.2188], ["O", 0.2818, 0.249, 0.5791], ["Ca", 0.379, 0.0013, 0.2975], ["O", 0.1381, 0.8104, 0.9208], ["O", 0.5108, 0.5636, 0.8705], ["Ca", 0.0697, 0.1391, 0.6626], ["O", 0.621, 0.879, 0.9739], ["Si", 0.4109, 0.7588, 0.6934], ["O", 0.1729, 0.3697, 0.4489], ["Ca", 0.7697, 0.8307, 0.863], ["O", 0.6477, 0.8168, 0.2897], ["Si", 0.8236, 0.1053, 0.7706], ["Ca", 0.4781, 0.9749, 0.0545], ["O", 0.9904, 0.293, 0.5964], ["N", 0.7954, 0.4377, 0.8357]]}, "structure_after_r2scan": {"lattice_angstrom": [[12.312, 0.061, -0.152], [0.061, 12.312, 0.18], [-0.152, 0.18, 12.583]], "sites_fractional": [["O", 0.2016, 0.0543, 0.7411], ["Ca", 0.5933, 0.1906, 0.363], ["O", 0.8127, 0.1141, 0.6439], ["O", 0.7832, 0.4337, 0.4916], ["Ca", 0.0111, 0.8015, 0.3185], ["O", 0.8365, 0.8041, 0.4246], ["Ca", 0.1281, 0.1337, 0.2124], ["Ca", 0.8757, 0.5056, 0.0005], ["Ca", 0.4595, 0.5089, 0.0292], ["Si", 0.3259, 0.3573, 0.8976], ["O", 0.4104, 0.3324, 0.9975], ["Ca", 0.9003, 0.6003, 0.7828], ["O", 0.4158, 0.8174, 0.3901], ["Ca", 0.3234, 0.217, 0.3849], ["O", 0.543, 0.6639, 0.0998], ["Ca", 0.6257, 0.0971, 0.5887], ["Ca", 0.5716, 0.8912, 0.4473], ["Ca", 0.6973, 0.996, 0.2484], ["N", 0.3909, 0.4283, 0.4802], ["Ca", 0.331, 0.0627, 0.5909], ["O", 0.2415, 0.4577, 0.6357], ["O", 0.4079, 0.3408, 0.7947], ["Si", 0.7695, 0.7609, 0.3199], ["Si", 0.4552, 0.4327, 0.3643], ["O", 0.8386, 0.8033, 0.2164], ["Ca", 0.2857, 0.7857, 0.4954], ["O", 0.5305, 0.1193, 0.9462], ["O", 0.5741, 0.4059, 0.1298], ["Ca", 0.3771, 0.5288, 0.7434], ["O", 0.1803, 0.0923, 0.4124], ["Si", 0.0877, 0.9969, 0.4202], ["Ca", 0.8837, 0.2147, 0.1385], ["O", 0.2319, 0.2684, 0.8928], ["O", 0.6134, 0.4933, 0.6037], ["O", 0.3912, 0.6682, 0.6082], ["O", 0.6917, 0.0391, 0.4194], ["O", 0.3644, 0.8777, 0.1525], ["Ca", 0.5022, 0.6071, 0.4908], ["Ca", 0.5455, 0.9773, 0.8061], ["N", 0.5438, 0.7786, 0.7374], ["Si", 0.2706, 0.3868, 0.5321], ["Ca", 0.9432, 0.9515, 0.1335], ["Ca", 0.3451, 0.1266, 0.8392], ["O", 0.92, 0.3068, 0.9742], ["Ca", 0.8006, 0.6269, 0.5251], ["Ca", 0.4936, 0.7421, 0.9219], ["Ca", 0.0612, 0.4531, 0.5968], ["O", 0.02, 0.5868, 0.92], ["O", 0.2902, 0.4853, 0.9026], ["Si", 0.8074, 0.3192, 0.8999], ["O", 0.1348, 0.8741, 0.4447], ["Ca", 0.6243, 0.5528, 0.234], ["O", 0.7213, 0.2738, 0.2301], ["O", 0.9477, 0.1014, 0.8079], ["Ca", 0.1828, 0.6355, 0.8886], ["Ca", 0.1993, 0.8933, 0.0796], ["O", 0.6266, 0.7269, 0.5361], ["O", 0.3516, 0.8719, 0.643], ["O", 0.7805, 0.4584, 0.1544], ["O", 0.6695, 0.9117, 0.6155], ["Ca", 0.565, 0.2828, 0.8936], ["Ca", 0.4642, 0.2912, 0.6289], ["O", 0.7538, 0.7196, 0.7078], ["Ca", 0.0523, 0.2408, 0.4403], ["Ca", 0.6547, 0.5586, 0.7753], ["N", 0.0773, 0.0644, 0.0509], ["O", 0.8014, 0.6701, 0.9613], ["O", 0.7192, 0.3055, 0.0142], ["O", 0.5352, 0.0681, 0.2079], ["Si", 0.6952, 0.3592, 0.1311], ["O", 0.7441, 0.0028, 0.8119], ["Ca", 0.8413, 0.3906, 0.3227], ["O", 0.4487, 0.0847, 0.4469], ["Ca", 0.7092, 0.0647, 0.9789], ["Ca", 0.2516, 0.888, 0.8007], ["N", 0.7584, 0.2146, 0.831], ["Si", 0.6482, 0.7848, 0.6498], ["Si", 0.6537, 0.4072, 0.5124], ["O", 0.3397, 0.7178, 0.7977], ["O", 0.7636, 0.6288, 0.3313], ["Ca", 0.9835, 0.7342, 0.0181], ["O", 0.4442, 0.5508, 0.299], ["Ca", 0.0676, 0.2088, 0.9302], ["Ca", 0.83, 0.9711, 0.5174], ["O", 0.8015, 0.0618, 0.128], ["Ca", 0.4445, 0.7397, 0.2347], ["N", 0.632, 0.2768, 0.5402], ["Ca", 0.7067, 0.7557, 0.0849], ["O", 0.5911, 0.4511, 0.3973], ["O", 0.3887, 0.9423, 0.8943], ["O", 0.0723, 0.7976, 0.1603], ["O", 0.8947, 0.8851, 0.9721], ["Ca", 0.4454, 0.2273, 0.1441], ["O", 0.0049, 0.0388, 0.5103], ["O", 0.9744, 0.2733, 0.2825], ["Ca", 0.0287, 0.9656, 0.8999], ["O", 0.4509, 0.3201, 0.3012], ["O", 0.0242, 0.9913, 0.3043], ["O", 0.9486, 0.585, 0.6202], ["O", 0.4722, 0.1135, 0.6984], ["Ca", 0.816, 0.3081, 0.6448], ["O", 0.3042, 0.1485, 0.2215], ["O", 0.2933, 0.2549, 0.5649], ["Ca", 0.3857, 0.9953, 0.2909], ["O", 0.1381, 0.812, 0.9222], ["O", 0.5147, 0.5597, 0.8724], ["Ca", 0.0488, 0.1257, 0.6625], ["O", 0.6222, 0.8787, 0.9736], ["Si", 0.4127, 0.7621, 0.6952], ["O", 0.1636, 0.3858, 0.4521], ["Ca", 0.7671, 0.8281, 0.8647], ["O", 0.6459, 0.8112, 0.2943], ["Si", 0.8167, 0.1059, 0.774], ["Ca", 0.4775, 0.9744, 0.05], ["O", 0.9896, 0.2887, 0.5993], ["N", 0.7959, 0.4403, 0.8359]]}, "notes_on_the_results": {"known_limit": "Against 12 measured cases on GaN and SiC, ten of this method's conduction edges were within about 0.8 eV, as often high as low. MgO's was about 3 eV too low, and that of an oxide of Al and Ti 1.5 eV too high. So a change in the barrier for electrons between insulators was no better than predicting none. "}, "run_times": ["r²SCAN and HSE06 on the channel's crystal in our DFT code (8 atoms): 8 s on 16 vCPUs (Intel Xeon).", "melt, quench and vibrations of the glass with PET-MAD, 6 runs (116 atoms): 1,900 to 2,046 s each on 4 vCPUs (AMD EPYC).", "r²SCAN relaxation of the glass in our DFT code, 6 runs (116 atoms): 122 to 689 s each on 16 vCPUs (AMD EPYC, Intel Xeon).", "levels of the glass in our DFT code, once with HSE06 and twice with dielectric-dependent PBE0, 6 runs (116 atoms): 315 to 653 s each on 16 vCPUs (AMD EPYC, Intel Xeon).", "melt and quench of the insulator on the channel with PET-MAD, 10 runs (287 atoms): 526 to 1,738 s each on 16 vCPUs (AMD EPYC, Intel Xeon).", "r²SCAN relaxation of the stack in our DFT code, 10 runs (383 atoms): 188 to 873 s each on 16 vCPUs (AMD EPYC, Intel Xeon)."]}